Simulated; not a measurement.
{"film": "amorphous HfO₂", "guest": "Co", "method": "Plane-wave PAW DFT in our DFT code, at Γ, in fixed periodic cells with one added atom of the guest. Many starts were proposed by a learned potential, and r²SCAN found every structure here, with a cutoff of 330 eV, coarse grids and a held total spin. Energies are single points at those structures, with a free spin and the program's search for lower electronic states, in r²SCAN, r²SCAN+rVV10 and PBEsol at 570 eV, and in HSE06 and DD-PBE0 at 510 eV. (The cutoffs are smooth, and the program's warnings quote their upper ends, 10% higher.) Another method may prefer another site, spin or path than r²SCAN's. DD-PBE0 is PBE0 with 1/ε∞ of exact exchange, here 0.23. A full shell with a wide gap was tested for a magnetic state only in r²SCAN. There is no spin–orbit coupling, and no thermal or zero-point term. A cell's highest filled and lowest empty Kohn–Sham levels are given where they lie at the guest, shifted for its images, which can put them outside the gap.", "cells": "The film is modelled by 6 periodic cells, with no surface, which were chosen from 12 for a low energy and a wide gap. First the learned potential PET-MAD-S 1.6 quenched them from the melt at a median rate of about 70 K/ps, with springs to keep hot anions from pairing. r²SCAN, in an earlier build of our DFT code, then aged each by keeping whichever of over 100 local disturbances lowered it, and r²SCAN+rVV10 relaxed it to zero stress. This record uses 4 of them.", "check_against_measurements": "We found no measured energy of solution or charge level to check these against. Ten ions' bonds in silica, two silicate glasses and As₂Se₃ were a mean of 3.7% from those in X-ray absorption, and mostly too long, which missed our mark of 3%. The measured ions have compensating charges nearby, which these lack, and six are in a glass of another composition.", "known_errors": "Cells scatter by a median 0.14 eV, and in 10 trials another seed's first search moved the stablest energy by a mean of 0.15 eV (each about 6% of a typical one), and at worst by 0.65 eV. In cells four times as large, 9 energies at charge +1 moved by a mean of 0.02 eV (about 1%), 16 at +2 by 0.10 eV (2%), and 10 at higher charges by 0.25 eV (5%), and at worst by 0.53 eV. About a tenth of charged sites have a potential that is centred away from the guest, and can be further off. VASP's r²SCAN, at the same structures, differed from 21 energies of solution by a mean of 0.04 eV (1.5%). A search twice as hard found a site over 0.1 eV lower for 16 of 81 charges, and ended that much higher for 3. Real films have rarer and deeper sites, and other defects, than a few small cells do, and their density may differ.", "film_alone": {"atoms_in_a_cell": {"Hf": 36, "O": 72}, "density_g_per_cm3": 9.71, "r²SCAN_permittivity_at_Γ_as_a_median_of_three_cells": {"static": 19.0, "optical": 4.43}, "gap_at_Γ_eV": {"r²SCAN": 4.46, "r²SCAN+rVV10": 4.43, "PBEsol": 3.91, "HSE06": 5.57, "DD-PBE0": 6.14}}, "definitions": "An energy of solution is that of moving one atom from its own crystal (ferromagnetic hcp Co, relaxed in each semilocal method on a dense mesh), or from the vacuum, to the lowest site found in a cell. Any electrons go to or from the middle of that method's gap. A real contact sets another Fermi level, and each eV higher adds the charge × 1 eV, so a negative energy needn't mean that the metal dissolves. A charge is the whole cell's, and needn't be the guest's oxidation state. Its images are corrected by Kumagai and Oba's scheme. Charges from −1 to +3 were tried. A learned potential relaxed over 100 starts in a cell, in its voids and its bonds, and at each charge r²SCAN relaxed the lowest few and some others. In cell 1 r²SCAN also started from low sites found there for Cr, Ti and Ge. In cell 2 r²SCAN also started from low sites found there for Al, Os and Ti. In cell 3 r²SCAN also started from low sites found there for Au, Cr and Zn. In cell 4 r²SCAN also started from low sites found there for Mg, Nb and Ti. The guest replaces no atom, so a slow reaction with the film could end lower. A charge has values only if r²SCAN leaves no loose electron, hole or spin in the film in at least half of the cells, though the film's own bonds may take up or give a pair of electrons. A level under 0 or over the gap lies in a band. Two of the film's atoms count as bonded up to 0.33 Å over their covalent radii's sum, unless both are Si, Ge, B or P and they share two or more N, O or C neighbours. A bond is listed as broken or made only if their distance also changes by over 0.5 Å, and a metal's contacts with metals, Si or Ge aren't listed.", "stablest_charge_at_mid-gap": {"r²SCAN": "+2", "r²SCAN+rVV10": "+2", "PBEsol": "+2", "HSE06": "+2", "DD-PBE0": "+2"}, "its_mean_energy_of_solution_eV": {"from_its_crystal": {"r²SCAN": 0.3, "r²SCAN+rVV10": 0.15, "PBEsol": 1.24}, "from_the_free_atom": {"r²SCAN": -4.33, "r²SCAN+rVV10": -4.75, "PBEsol": -4.58, "HSE06": -4.22, "DD-PBE0": -4.21}}, "references'_moments_μB": {"the_free_atom": 3.0, "an_atom_of_its_crystal": {"r²SCAN": 1.8, "r²SCAN+rVV10": 1.7, "PBEsol": 1.6}}, "mean_charge_levels_over_the_valence_edge_eV": {"r²SCAN": {"+3/+2": 1.13, "+2/+1": 2.79, "+1/0": 3.49, "0/−1": 3.51}, "r²SCAN+rVV10": {"+3/+2": 1.12, "+2/+1": 2.78, "+1/0": 3.49, "0/−1": 3.5}, "PBEsol": {"+3/+2": 1.33, "+2/+1": 2.22, "+1/0": 2.61, "0/−1": 2.65}, "HSE06": {"+3/+2": 1.34, "+2/+1": 3.91, "+1/0": 4.44, "0/−1": 4.73}, "DD-PBE0": {"+3/+2": 1.68, "+2/+1": 4.13, "+1/0": 4.7, "0/−1": 4.92}}, "methods_agree_on": {"the_stablest_charge": true, "the_sign_from_its_crystal": true, "the_sign_from_the_free_atom": true}, "by_charge": {"−1": {"mean_from_its_crystal_eV": {"r²SCAN": 3.39, "r²SCAN+rVV10": 3.27, "PBEsol": 2.85}, "mean_from_the_free_atom_eV": {"r²SCAN": -1.23, "r²SCAN+rVV10": -1.62, "PBEsol": -2.97, "HSE06": 0.5, "DD-PBE0": 0.32}, "r²SCAN_lowest_sites": {"cell 1": {"from_its_crystal_eV": 4.0, "charge_correction_in_that_eV": 0.07, "film's_bonds_changed": "none", "neighbours_Å": "O 1.92, O 1.92, O 2.17, O 2.21, Hf 2.51, Hf 2.56", "guest's_Bader_charge_e": 0.02, "cell's_moment_μB": 0, "highest_filled_level": {"over_the_film's_valence_edge_eV": 2.89, "share_on_the_guest": 0.79}, "atoms_within_3.6_Å_of_the_guest_xyz": "O -0.94 -0.56 1.58; O 1.45 0.22 -1.25; O -1.67 1.32 -0.43; O -0.37 -2.11 -0.53; Hf -0.31 2.39 0.70; Hf 2.45 0.25 0.69; Hf 0.32 -2.25 1.50; Hf 1.44 -1.83 -1.61; Hf -2.82 0.20 0.88; O 1.23 1.85 2.02; O 1.59 -0.60 2.50; O 2.27 -2.02 0.39; O 0.71 3.07 -0.93; Hf 1.10 1.85 -2.49; O -1.55 1.67 2.41; Hf -0.04 0.53 3.27; O -2.30 -0.32 -2.52; Hf -1.79 -2.22 -1.98"}, "cell 2": {"from_its_crystal_eV": 2.56, "film's_bonds_changed": {"broken": {"Hf–O": 13}, "made": {"Hf–O": 13}}, "neighbours_Å": "O 1.89, O 1.90, O 2.33, Hf 2.56, Hf 2.59, Hf 2.74", "guest's_Bader_charge_e": -0.07, "cell's_moment_μB": 0, "highest_filled_level": {"over_the_film's_valence_edge_eV": 2.35, "share_on_the_guest": 0.83}, "lowest_empty_level": {"over_the_film's_valence_edge_eV": 4.09, "share_on_the_guest": 0.35}, "atoms_within_3.6_Å_of_the_guest_xyz": "O -1.72 -0.72 0.29; O 1.58 1.04 -0.20; O -0.02 0.93 2.13; O 1.57 -1.11 1.68; Hf -1.10 -1.82 -1.43; Hf -0.55 -1.04 2.30; Hf 1.68 -2.17 -0.08; Hf 1.49 0.52 -2.31; O 0.20 2.25 -2.04; O -0.18 -0.52 -3.00; Hf 2.33 0.95 2.01; O -0.93 3.10 0.17; O 2.46 -1.21 -1.74; Hf -3.34 0.36 -0.53; O 0.13 -3.32 -0.76; Hf 1.23 3.23 -0.43; O -2.64 -0.91 -2.26"}, "cell 3": {"from_its_crystal_eV": 3.54, "charge_correction_in_that_eV": 0.08, "film's_bonds_changed": "none", "neighbours_Å": "O 1.88, O 1.97, O 2.36, Hf 2.44, Hf 2.55", "guest's_Bader_charge_e": -0.08, "cell's_moment_μB": 0, "highest_filled_level": {"over_the_film's_valence_edge_eV": 2.59, "share_on_the_guest": 0.82}, "atoms_within_3.6_Å_of_the_guest_xyz": "O 0.13 0.44 -1.82; O 0.40 -0.69 1.80; O -2.16 -0.89 0.31; Hf 1.76 -0.83 -1.46; Hf 1.11 1.34 1.87; O -0.98 1.43 1.98; O 1.53 -2.32 0.03; Hf 1.25 2.28 -1.10; Hf -1.58 -0.83 2.31; Hf -1.75 1.25 -1.99; O -2.72 1.49 -0.18; O -0.76 2.89 -1.25; O 2.66 1.80 0.54; Hf -1.54 2.96 0.70; O 0.57 3.28 0.89; O 2.65 0.93 -2.06; Hf 2.18 -1.93 2.04"}, "cell 4": {"from_its_crystal_eV": 3.48, "charge_correction_in_that_eV": 0.07, "film's_bonds_changed": "none", "neighbours_Å": "O 1.87, O 1.91, O 2.13, Hf 2.61", "guest's_Bader_charge_e": -0.07, "cell's_moment_μB": 0, "highest_filled_level": {"over_the_film's_valence_edge_eV": 2.71, "share_on_the_guest": 0.84}, "atoms_within_3.6_Å_of_the_guest_xyz": "O 1.01 -1.39 0.73; O -0.70 1.62 -0.73; O -1.64 -0.44 1.27; Hf 1.63 -1.56 -1.25; Hf 0.74 2.35 0.85; Hf -2.56 0.62 -0.36; Hf 0.84 1.47 -2.28; O 1.79 1.10 2.07; O 1.88 2.42 -0.84; O -0.52 1.92 2.52; O -2.10 -2.44 -0.46; Hf 2.75 -0.62 1.64; O 0.12 -2.07 -2.62; O 2.44 0.12 -2.35; O -2.67 -0.45 -2.14; Hf -1.93 -2.50 1.60"}}}, "0": {"mean_from_its_crystal_eV": {"r²SCAN": 2.12, "r²SCAN+rVV10": 1.99, "PBEsol": 2.15}, "mean_from_the_free_atom_eV": {"r²SCAN": -2.51, "r²SCAN+rVV10": -2.91, "PBEsol": -3.67, "HSE06": -1.44, "DD-PBE0": -1.53}, "r²SCAN_lowest_sites": {"cell 1": {"from_its_crystal_eV": 2.6, "film's_bonds_changed": "none", "neighbours_Å": "O 1.89, O 1.92, O 2.03, O 2.17, O 2.37, Hf 2.58", "guest's_Bader_charge_e": 0.46, "cell's_moment_μB": 1.0, "guest's_Hirshfeld_moment_μB": 1.33, "highest_filled_level": {"over_the_film's_valence_edge_eV": 2.79, "share_on_the_guest": 0.83}, "atoms_within_3.6_Å_of_the_guest_xyz": "O -0.25 -1.72 -0.74; O 0.57 1.72 0.66; O -1.92 0.52 0.40; O 1.94 -0.75 0.62; O -0.22 -1.29 1.98; Hf 0.79 2.02 -1.39; Hf 0.60 -1.18 -2.60; Hf -1.08 1.93 1.91; O 1.83 0.55 -2.32; Hf -2.20 -1.06 1.76; Hf 1.25 -2.74 0.36; Hf 1.61 -0.38 2.60; O 2.32 -1.90 -1.55; Hf -2.72 1.73 -1.03; Hf 3.27 -0.06 -0.89; O 0.27 1.12 3.24; O -1.14 2.34 -2.31; O 2.84 2.00 -0.48"}, "cell 2": {"from_its_crystal_eV": 1.42, "film's_bonds_changed": {"broken": {"Hf–O": 12}, "made": {"Hf–O": 13}}, "neighbours_Å": "O 1.98, O 2.01, O 2.13, O 2.17, Hf 2.65, Hf 2.82", "guest's_Bader_charge_e": 0.46, "cell's_moment_μB": 1.0, "guest's_Hirshfeld_moment_μB": 1.45, "highest_filled_level": {"over_the_film's_valence_edge_eV": 2.2, "share_on_the_guest": 0.79}, "lowest_empty_level": {"over_the_film's_valence_edge_eV": 4.01, "share_on_the_guest": 0.2}, "atoms_within_3.6_Å_of_the_guest_xyz": "O 1.68 1.02 -0.21; O -1.68 -0.97 0.52; O -0.53 -0.53 -1.99; O 0.17 0.70 2.04; Hf -0.33 -1.45 2.19; Hf 1.49 0.33 -2.26; O -1.83 2.02 0.30; Hf 1.71 -2.24 0.03; O 1.88 -1.16 1.85; O -0.02 2.62 -1.61; Hf -3.06 0.42 -0.08; Hf 2.26 0.92 1.96; Hf -1.67 -2.29 -1.42; O 2.68 -1.20 -1.55; O -0.05 -3.27 -0.61"}, "cell 3": {"from_its_crystal_eV": 2.26, "film's_bonds_changed": "none", "neighbours_Å": "O 2.10, O 2.13, O 2.13, O 2.17, O 2.31, Hf 2.63", "guest's_Bader_charge_e": 0.44, "cell's_moment_μB": 1.0, "guest's_Hirshfeld_moment_μB": 1.43, "highest_filled_level": {"over_the_film's_valence_edge_eV": 2.72, "share_on_the_guest": 0.67}, "atoms_within_3.6_Å_of_the_guest_xyz": "O -0.97 1.85 -0.19; O -0.89 0.22 1.92; O 0.24 -0.88 -1.92; O 0.37 -2.10 0.41; O 1.79 1.07 0.98; Hf -1.50 -1.73 1.29; Hf -1.79 -0.63 -2.04; Hf 0.80 2.81 0.53; Hf 1.50 -2.38 -1.24; O -0.90 1.12 -2.78; O 2.09 1.84 -1.45; Hf 1.09 0.80 -2.88; O -2.28 -2.12 -0.68; Hf -2.53 1.54 1.25; Hf 3.28 0.40 -0.27; O 2.69 -0.62 -1.98; O -3.17 -0.45 1.26"}, "cell 4": {"from_its_crystal_eV": 2.18, "film's_bonds_changed": {"broken": {"Hf–O": 2}, "made": {"Hf–O": 1}}, "neighbours_Å": "O 1.99, O 1.99, O 2.21", "guest's_Bader_charge_e": 0.41, "cell's_moment_μB": 1.0, "guest's_Hirshfeld_moment_μB": 1.41, "highest_filled_level": {"over_the_film's_valence_edge_eV": 2.6, "share_on_the_guest": 0.86}, "atoms_within_3.6_Å_of_the_guest_xyz": "O 1.51 0.70 -1.08; O -1.27 -0.84 1.29; O -0.92 -0.11 -2.00; O -1.85 1.73 -0.63; O 1.90 0.23 1.82; Hf 0.66 -1.44 2.20; Hf 2.75 -0.54 0.05; Hf -0.33 2.11 -2.03; O 0.68 2.99 -0.29; O -0.67 -2.80 -1.18; O 1.79 -2.07 -1.78; Hf -2.89 0.13 -1.60; Hf -1.85 -2.75 0.48; Hf 0.40 -1.15 -3.19; Hf -2.07 0.46 2.70; O 0.09 -3.26 1.23; O 2.38 -2.45 0.85"}}}, "+1": {"mean_from_its_crystal_eV": {"r²SCAN": 0.86, "r²SCAN+rVV10": 0.71, "PBEsol": 1.5}, "mean_from_the_free_atom_eV": {"r²SCAN": -3.77, "r²SCAN+rVV10": -4.18, "PBEsol": -4.32, "HSE06": -3.1, "DD-PBE0": -3.16}, "r²SCAN_lowest_sites": {"cell 1": {"from_its_crystal_eV": 1.38, "charge_correction_in_that_eV": 0.11, "film's_bonds_changed": "none", "neighbours_Å": "O 1.91, O 1.96, O 2.00, O 2.06", "guest's_Bader_charge_e": 0.83, "cell's_moment_μB": 2.0, "guest's_Hirshfeld_moment_μB": 1.83, "highest_filled_level": {"over_the_film's_valence_edge_eV": 2.23, "share_on_the_guest": 0.76}, "atoms_within_3.6_Å_of_the_guest_xyz": "O -0.60 1.80 -0.14; O -0.48 -1.58 1.05; O 1.21 -1.06 -1.19; O 1.79 0.33 0.97; Hf 0.98 2.24 1.31; O -2.79 -0.34 0.49; Hf 2.54 0.62 -1.16; O 0.92 1.09 -2.61; Hf 0.04 -0.81 -2.87; Hf -2.34 1.68 0.99; O -1.35 -2.04 -1.84; O -0.81 1.82 2.35; Hf -2.09 -2.29 0.15; O 1.93 2.61 -0.49; Hf 0.71 -2.00 2.54; Hf -0.42 2.83 -1.97; O 2.17 -2.54 1.02"}, "cell 2": {"from_its_crystal_eV": 0.55, "charge_correction_in_that_eV": 0.07, "film's_bonds_changed": {"broken": {"Hf–O": 31}, "made": {"Hf–O": 36}}, "neighbours_Å": "O 1.98, O 2.02, O 2.11, O 2.17, O 2.18", "guest's_Bader_charge_e": 0.94, "cell's_moment_μB": 2.0, "guest's_Hirshfeld_moment_μB": 1.95, "highest_filled_level": {"over_the_film's_valence_edge_eV": 3.39, "share_on_the_guest": 0.83}, "atoms_within_3.6_Å_of_the_guest_xyz": "O 1.25 -1.35 0.71; O -1.16 0.81 -1.43; O -0.51 1.63 1.24; O -1.54 -1.34 0.75; O 1.36 1.64 -0.46; O 0.50 -1.70 -2.04; Hf -0.09 -2.26 1.99; Hf -0.28 2.75 -1.30; Hf -3.01 0.14 -0.75; Hf 1.21 2.62 1.45; O -0.32 -0.59 3.23; O -3.00 0.94 1.18; Hf -1.59 1.07 2.78; O 2.70 1.22 1.79; Hf 1.61 -3.01 -0.73"}, "cell 3": {"from_its_crystal_eV": 0.95, "charge_correction_in_that_eV": 0.09, "film's_bonds_changed": "none", "neighbours_Å": "O 1.95, O 1.97, O 2.18", "guest's_Bader_charge_e": 0.8, "cell's_moment_μB": 2.0, "guest's_Hirshfeld_moment_μB": 1.96, "highest_filled_level": {"over_the_film's_valence_edge_eV": 2.36, "share_on_the_guest": 0.84}, "atoms_within_3.6_Å_of_the_guest_xyz": "O 0.46 1.26 -1.41; O 0.59 -1.41 1.23; O -2.00 -0.01 -0.88; O -1.89 -0.52 2.11; Hf -1.34 -1.55 -2.12; O 2.55 -1.75 -0.59; O 0.40 -0.89 -3.01; O -2.00 -2.46 -0.28; O 0.24 -2.91 -1.39; Hf 0.79 3.11 -0.77; Hf -0.29 -3.29 0.62; O 2.40 2.34 0.32; Hf -3.19 -1.08 0.69; Hf -2.80 1.95 -0.85; Hf -0.18 -1.43 3.28"}, "cell 4": {"from_its_crystal_eV": 0.56, "charge_correction_in_that_eV": -0.03, "film's_bonds_changed": {"broken": {"Hf–O": 19}, "made": {"Hf–O": 23}}, "neighbours_Å": "O 1.95, O 2.04, O 2.09, O 2.20, O 2.23", "guest's_Bader_charge_e": 0.89, "cell's_moment_μB": 2.0, "guest's_Hirshfeld_moment_μB": 1.91, "highest_filled_level": {"over_the_film's_valence_edge_eV": 2.95, "share_on_the_guest": 0.83}, "atoms_within_3.6_Å_of_the_guest_xyz": "O 0.49 -1.83 0.45; O -0.45 1.56 -1.24; O 0.66 1.46 1.35; O 1.64 0.08 -1.45; O -2.00 0.69 0.71; Hf -1.20 2.56 0.63; Hf 2.23 -1.77 -0.59; Hf 1.38 2.09 -1.73; Hf 1.80 0.26 2.62; Hf -3.14 -0.37 -0.49; O -2.23 0.09 -2.37; O 2.98 -0.68 1.17; O -2.07 -2.21 1.37; Hf -0.13 -2.90 1.97; O 1.37 -2.23 -2.46"}}}, "+2": {"mean_from_its_crystal_eV": {"r²SCAN": 0.3, "r²SCAN+rVV10": 0.15, "PBEsol": 1.24}, "mean_from_the_free_atom_eV": {"r²SCAN": -4.33, "r²SCAN+rVV10": -4.75, "PBEsol": -4.58, "HSE06": -4.22, "DD-PBE0": -4.21}, "r²SCAN_lowest_sites": {"cell 1": {"from_its_crystal_eV": 1.22, "charge_correction_in_that_eV": 0.4, "film's_bonds_changed": "none", "neighbours_Å": "O 1.84, O 1.93, O 1.95, O 1.97", "guest's_Bader_charge_e": 1.27, "cell's_moment_μB": 3.0, "guest's_Hirshfeld_moment_μB": 2.52, "highest_filled_level": {"over_the_film's_valence_edge_eV": 0.56, "share_on_the_guest": 0.78}, "lowest_empty_level": {"over_the_film's_valence_edge_eV": 2.53, "share_on_the_guest": 0.73}, "atoms_within_3.6_Å_of_the_guest_xyz": "O -0.63 -1.40 1.02; O 1.13 -0.80 -1.35; O -0.60 1.83 -0.31; O 1.72 0.55 0.78; O -2.84 -0.16 0.33; Hf 0.95 2.49 1.16; O -1.39 -1.76 -1.95; Hf 2.57 0.83 -1.35; O -0.83 1.99 2.17; Hf -2.19 -2.14 -0.01; Hf -2.37 1.85 0.82; Hf -0.01 -0.60 -3.07; Hf 0.69 -1.84 2.45; O 0.88 1.29 -2.74; O 2.08 -2.31 0.85; O 1.89 2.80 -0.66; O -0.26 -0.26 3.46"}, "cell 2": {"from_its_crystal_eV": -0.67, "charge_correction_in_that_eV": 0.29, "film's_bonds_changed": {"broken": {"Hf–O": 31}, "made": {"Hf–O": 36}}, "neighbours_Å": "O 1.96, O 1.97, O 2.05, O 2.12, O 2.18, O 2.38", "guest's_Bader_charge_e": 1.39, "cell's_moment_μB": 3.0, "guest's_Hirshfeld_moment_μB": 2.63, "highest_filled_level": {"over_the_film's_valence_edge_eV": 1.28, "share_on_the_guest": 0.84}, "lowest_empty_level": {"over_the_film's_valence_edge_eV": 3.24, "share_on_the_guest": 0.85}, "atoms_within_3.6_Å_of_the_guest_xyz": "O -1.24 0.84 -1.26; O 1.19 -1.27 0.92; O -0.45 1.43 1.39; O 1.30 1.64 -0.34; O -1.49 -1.31 0.89; O 0.49 -1.54 -1.76; Hf -0.33 2.82 -1.19; Hf -0.12 -2.27 2.18; Hf -3.15 0.20 -0.62; Hf 1.16 2.64 1.61; Hf 1.58 -2.97 -0.56; O -3.03 0.98 1.31; O -0.37 -0.58 3.40; O 2.65 1.23 1.92; Hf -1.64 1.08 2.94; O -2.77 -1.75 -1.41; O 2.88 0.52 -2.06"}, "cell 3": {"from_its_crystal_eV": 0.88, "charge_correction_in_that_eV": 0.41, "film's_bonds_changed": {"broken": {"Hf–O": 1}}, "neighbours_Å": "O 1.97, O 1.99, O 2.03, O 2.08, O 2.35", "guest's_Bader_charge_e": 1.32, "cell's_moment_μB": 3.0, "guest's_Hirshfeld_moment_μB": 2.62, "highest_filled_level": {"over_the_film's_valence_edge_eV": 0.64, "share_on_the_guest": 0.74}, "lowest_empty_level": {"over_the_film's_valence_edge_eV": 2.81, "share_on_the_guest": 0.84}, "atoms_within_3.6_Å_of_the_guest_xyz": "O 0.69 -1.30 -1.31; O 0.67 0.14 1.87; O -0.85 1.05 -1.52; O 1.31 1.57 -0.34; O -2.09 0.04 1.08; Hf 0.16 -0.04 -2.94; Hf -1.06 -0.47 2.90; O -1.36 -2.21 1.82; Hf 1.67 2.14 1.71; Hf -0.10 2.99 -1.17; O 3.04 -1.08 0.41; Hf -2.80 -1.87 0.28; O -1.49 -2.92 -0.90; O 2.32 0.06 -2.67; Hf 2.74 -1.77 -1.43; Hf 2.27 -1.12 2.51"}, "cell 4": {"from_its_crystal_eV": -0.24, "charge_correction_in_that_eV": 0.15, "film's_bonds_changed": {"broken": {"Hf–O": 17}, "made": {"Hf–O": 23}}, "neighbours_Å": "O 1.92, O 1.98, O 2.03, O 2.10, O 2.15", "guest's_Bader_charge_e": 1.34, "cell's_moment_μB": 3.0, "guest's_Hirshfeld_moment_μB": 2.59, "highest_filled_level": {"over_the_film's_valence_edge_eV": 1.08, "share_on_the_guest": 0.81}, "lowest_empty_level": {"over_the_film's_valence_edge_eV": 2.97, "share_on_the_guest": 0.83}, "atoms_within_3.6_Å_of_the_guest_xyz": "O 0.64 -1.69 0.65; O -0.31 1.60 -1.11; O -1.78 0.65 0.74; O 1.67 0.07 -1.27; O 0.78 1.39 1.45; Hf -1.08 2.61 0.75; Hf 2.38 -1.81 -0.45; O -2.08 0.06 -2.22; Hf 1.52 2.11 -1.61; Hf -3.08 -0.37 -0.37; O -1.93 -2.20 1.50; Hf 1.95 0.25 2.77; O 3.10 -0.69 1.30; O 1.49 -2.24 -2.31; Hf 0.00 -2.88 2.10"}}}, "+3": {"mean_from_its_crystal_eV": {"r²SCAN": 1.4, "r²SCAN+rVV10": 1.24, "PBEsol": 1.86}, "mean_from_the_free_atom_eV": {"r²SCAN": -3.22, "r²SCAN+rVV10": -3.65, "PBEsol": -3.96, "HSE06": -2.78, "DD-PBE0": -2.82}, "r²SCAN_lowest_sites": {"cell 1": {"from_its_crystal_eV": 2.14, "charge_correction_in_that_eV": 0.81, "film's_bonds_changed": {"broken": {"Hf–O": 1}}, "neighbours_Å": "O 1.83, O 1.86, O 1.89, O 1.90, O 1.92, O 1.97", "guest's_Bader_charge_e": 1.44, "cell's_moment_μB": 0, "highest_filled_level": {"over_the_film's_valence_edge_eV": -0.25, "share_on_the_guest": 0.65}, "lowest_empty_level": {"over_the_film's_valence_edge_eV": 2.27, "share_on_the_guest": 0.63}, "atoms_within_3.6_Å_of_the_guest_xyz": "O -0.40 -1.58 -0.82; O 1.68 -0.64 0.48; O 0.41 1.76 0.57; O -0.43 -0.79 1.67; O -1.82 0.62 0.05; O 0.87 0.50 -1.70; Hf 1.43 -0.20 2.52; Hf 1.07 -2.69 0.23; Hf 0.51 2.47 -1.45; Hf -1.25 2.06 1.80; Hf -2.45 -0.90 1.55; Hf 0.38 -1.20 -2.84; Hf 3.08 0.07 -0.99; O 2.20 -1.70 -1.76; O 0.11 1.32 3.17; O 2.61 2.14 -0.71"}, "cell 2": {"from_its_crystal_eV": 0.2, "charge_correction_in_that_eV": 0.64, "film's_bonds_changed": {"broken": {"Hf–O": 31}, "made": {"Hf–O": 36}}, "neighbours_Å": "O 1.87, O 1.90, O 1.90, O 1.97, O 2.01, O 2.08", "guest's_Bader_charge_e": 1.56, "cell's_moment_μB": 0.0, "guest's_Hirshfeld_moment_μB": 0.02, "highest_filled_level": {"over_the_film's_valence_edge_eV": -0.21, "share_on_the_guest": 0.59}, "lowest_empty_level": {"over_the_film's_valence_edge_eV": 2.36, "share_on_the_guest": 0.67}, "atoms_within_3.6_Å_of_the_guest_xyz": "O -1.20 0.86 -1.15; O -0.39 1.23 1.39; O 1.18 -1.13 0.97; O 1.22 1.52 -0.34; O -1.37 -1.27 0.76; O 0.52 -1.28 -1.55; Hf -0.33 2.85 -1.17; Hf -0.10 -2.22 2.22; Hf -3.15 0.22 -0.59; Hf 1.15 2.60 1.64; Hf 1.56 -2.91 -0.52; O -3.03 1.01 1.34; O -0.40 -0.56 3.45; O 2.68 1.24 1.93; Hf -1.66 1.09 2.96; O -2.80 -1.74 -1.41; O 2.91 0.56 -2.03"}, "cell 3": {"from_its_crystal_eV": 2.45, "charge_correction_in_that_eV": 0.9, "film's_bonds_changed": {"broken": {"Hf–O": 1}}, "neighbours_Å": "O 1.77, O 1.95, O 1.99, O 1.99, O 2.23", "guest's_Bader_charge_e": 1.59, "cell's_moment_μB": 4.0, "guest's_Hirshfeld_moment_μB": 2.94, "lowest_empty_level": {"over_the_film's_valence_edge_eV": 0.99, "share_on_the_guest": 0.69}, "atoms_within_3.6_Å_of_the_guest_xyz": "O 0.68 -1.21 -1.10; O -0.86 1.00 -1.44; O 1.29 1.49 -0.26; O 0.68 0.06 1.87; O -1.97 -0.02 1.06; Hf 0.18 0.00 -2.97; Hf -0.09 2.96 -1.11; Hf -1.03 -0.54 2.97; Hf 1.69 2.08 1.78; O -1.39 -2.28 1.94; O 3.10 -1.17 0.47; O -1.42 -2.97 -0.83; Hf -2.77 -1.96 0.35; O 2.31 -0.07 -2.60; O 0.23 3.47 0.88"}, "cell 4": {"from_its_crystal_eV": 0.82, "charge_correction_in_that_eV": 0.46, "film's_bonds_changed": {"broken": {"Hf–O": 17}, "made": {"Hf–O": 23}}, "neighbours_Å": "O 1.83, O 1.84, O 1.86, O 1.90, O 2.16", "guest's_Bader_charge_e": 1.52, "cell's_moment_μB": 2.0, "guest's_Hirshfeld_moment_μB": 1.78, "highest_filled_level": {"over_the_film's_valence_edge_eV": -0.08, "share_on_the_guest": 0.64}, "lowest_empty_level": {"over_the_film's_valence_edge_eV": 1.5, "share_on_the_guest": 0.78}, "atoms_within_3.6_Å_of_the_guest_xyz": "O -0.33 1.51 -0.98; O 1.54 0.02 -1.01; O 0.50 -1.63 0.72; O -1.67 0.46 0.78; O 0.72 1.32 1.54; Hf -1.12 2.55 0.88; O -2.11 -0.04 -2.09; Hf 1.49 2.11 -1.50; Hf 2.31 -1.91 -0.32; Hf -3.13 -0.51 -0.26; O 3.01 -0.80 1.42; O -2.04 -2.25 1.59; Hf 1.88 0.18 2.89; O 1.42 -2.29 -2.20"}}}}, "doubts": ["Some of these results are doubtful; see the notes after them."], "notes_on_the_results": {"doubts": ["At charge −1 in cell 1, the state in HSE06 has opposite spins on different atoms, but the structure was found without spin.", "At charge −1 in cell 2, the film ends 0.19 eV lower in r²SCAN once the guest is taken out again, and that gain isn't counted.", "At charge 0 in cell 2, the film ends 0.40 eV lower in r²SCAN once the guest is taken out again, and that gain isn't counted.", "At charge 0 in cell 3, the program questions the state or energy in PBEsol (changed_orbitals).", "At charge +1 in cell 2, the film ends 0.64 eV lower in r²SCAN once the guest is taken out again, and that gain isn't counted.", "At charge +1 in cell 4, the film ends 0.17 eV lower in r²SCAN once the guest is taken out again, and that gain isn't counted.", "At charge +2 in cell 2, the film ends 0.64 eV lower in r²SCAN once the guest is taken out again, and that gain isn't counted.", "At charge +2 in cell 4, the film ends 0.17 eV lower in r²SCAN once the guest is taken out again, and that gain isn't counted.", "At charge +3 in cell 2, the film ends 0.64 eV lower in r²SCAN once the guest is taken out again, and that gain isn't counted.", "At charge +3 in cell 4, the film ends 0.17 eV lower in r²SCAN once the guest is taken out again, and that gain isn't counted.", "At charge +3, the cells' sites rank quite differently in PBEsol than in r²SCAN, so the mean there is probably too high, and its levels unsure."]}, "run_times": ["the guest's starting places, by geometry alone, 4 runs: 6 s each on 4 vCPUs (AMD EPYC).", "relaxations with a learned potential, and not DFT, 40 runs (109 atoms): 5 to 18 s each on one shared H100.", "relaxations at each charge, in r²SCAN at the searches' cutoff, in our DFT code, 4 runs (109 atoms): 357 to 493 s each on one H200.", "relaxations at each charge, in r²SCAN at the searches' cutoff, in our DFT code, 23 runs (109 atoms): 873 to 5,123 s each on 4 vCPUs (AMD EPYC, AMD EPYC 9755).", "single points in r²SCAN, then r²SCAN+rVV10, then PBEsol, with the search for lower states, in our DFT code, 24 runs (108 to 109 atoms): 116 to 1,767 s each on 8 vCPUs (AMD EPYC, AMD EPYC 9755, Intel Xeon).", "single points in HSE06, then DD-PBE0, with the search for lower states, in our DFT code, 17 runs (108 to 109 atoms): 16 to 85 s each on one H200.", "relaxations of the film with the guest taken out, in r²SCAN at the searches' cutoff, in our DFT code, 13 runs (108 atoms): 152 to 874 s each on 4 vCPUs (AMD EPYC, AMD EPYC 9755).", "single points in r²SCAN, with the search for lower states, in our DFT code, 11 runs (108 atoms): 152 to 570 s each on 8 vCPUs (AMD EPYC 9755).", "single points in HSE06, then DD-PBE0, with the search for lower states, in our DFT code, 7 runs (109 atoms): 44 to 188 s each on one H100.", "the free atom in r²SCAN, in our DFT code (1 atoms): 367 s on 8 vCPUs (AMD EPYC).", "the free atom in r²SCAN+rVV10, in our DFT code (1 atoms): 169 s on 8 vCPUs (AMD EPYC).", "the free atom in PBEsol, in our DFT code (1 atoms): 37 s on 8 vCPUs (AMD EPYC).", "the free atom in HSE06, in our DFT code (1 atoms): 197 s on 8 vCPUs (AMD EPYC).", "the free atom in DD-PBE0, in our DFT code (1 atoms): 124 s on 8 vCPUs (AMD EPYC).", "the guest's own crystal, relaxed in r²SCAN, in our DFT code (2 atoms): 24 s on 8 vCPUs (AMD EPYC).", "the guest's own crystal, relaxed in r²SCAN+rVV10, in our DFT code (2 atoms): 17 s on 8 vCPUs (AMD EPYC).", "the guest's own crystal, relaxed in PBEsol, in our DFT code (2 atoms): 10 s on 8 vCPUs (AMD EPYC)."]}